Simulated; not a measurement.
{"formula": "Sc6MnIn2", "space_group": "P-62m", "property": "Bader charges", "method": {"name": "r²SCAN, with Bader's analysis of the density", "program": "our DFT code", "known_error": "In our tests on over 100 crystals, our DFT code's and VASP's mean charges of an element differed by 0.01 e in the median, and by about 0.3 e at most, in perchlorates, where our DFT code's match a calculation with all the electrons."}, "notes": ["Sites are numbered by element in the order of the structure's list, and are given only where an element's atoms differ by 0.05 e or more.", "A Bader charge is not an oxidation state: in a salt it's usually smaller, and in an alloy it also counts how the atoms share the space.", "Our own script averages the atoms' charges, and gives any maximum of the density on a bond between two like atoms of a non-metal or metalloid to those atoms.", "Electrons between the atoms, as in an electride, count as an atom's unless the density has a maximum there.", "The remaining notes are on the crystal's structure and ground state.", "r²SCAN can give a metal moments that are too large, or that the real one lacks, and can choose the wrong order."], "values": {"mean_charges_e": {"Sc": 1.25, "Mn": -2.99, "In": -2.25}, "charges_of_unlike_sites_e": {"Sc1": 1.3, "Sc2": 1.2}, "mean_basin_volumes_Å3": {"Sc": 14.8, "Mn": 37.6, "In": 40.0}}, "structure": {"cell": {"a": 8.194, "c": 3.553}, "sites": [["Sc", "3f", 0.3859, 0, 0], ["Sc", "3g", 0.7446, 0, 0.5], ["Mn", "1a", 0, 0, 0], ["In", "2d", "1/3", "2/3", 0.5]], "relaxed_in": "r²SCAN", "starting_structure": "a calculated one from the Alexandria database"}, "ground_state": {"method": "r²SCAN", "program": "our DFT code", "energy_above_hull_meV_per_atom": 44, "magnetic_order": "ferrimagnetic"}, "run_times": {"this_property": ["Our DFT code, r²SCAN single point with Bader charges (9 atoms, 504 k-points, spin-polarised): 1.8 min on 4 vCPUs (AMD EPYC)."]}}